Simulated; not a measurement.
{"formula": "Gd(SeO3)Cl", "space_group": "Pnma", "property": "effective masses", "method": {"name": "r²SCAN without spin–orbit coupling or phonons, as the bare bands' conductivity masses, averaged over each edge's carriers at 300 K", "program": "The DFT code and BoltzTraP2 26.3.1", "known_error": "We have no test on magnets or on bands as narrow as its electrons' and holes', whose masses depend strongly on the functional, and whose real carriers often hop as small polarons."}, "notes": ["A carrier's mass is the harmonic mean over directions.", "The distance to the next band is the least at one k-point, among the states within 0.1 eV of the edge.", "Spin–orbit coupling on its heavy atoms can change the masses markedly.", "The moments are held in their order, which a real crystal may have lost at 300 K. Another order, even of nearly the same energy, can halve or double a heavy mass.", "Values are capped at 50 mₑ. A heavier mass is only rough, and the interpolation's noise can make it far too light.", "Coordinates of k are in the reciprocal axes of the conventional cell.", "The remaining notes are on the crystal's structure and ground state.", "The gap in r²SCAN is typically 20 to 30% too narrow, by our tests.", "r²SCAN can choose the wrong magnetic order, or give one to a crystal that really has none."], "caution": "Some of these results are doubtful; see the notes after them.", "structure": {"cell": {"a": 7.345, "b": 7.043, "c": 8.9}, "sites": [["Gd", "4c", 0.1072, 0.25, 0.0389], ["Se", "4c", 0.2122, 0.25, 0.6318], ["Cl", "4c", 0.4416, 0.25, 0.1828], ["O", "4c", 0.2514, 0.25, 0.817], ["O", "8d", 0.1425, 0.5745, 0.0693]], "relaxed_in": "r²SCAN", "starting_structure": "a calculated one from the Materials Project"}, "values": {"electron_mass_mₑ": "over 50", "electron_masses_by_direction_mₑ": {"along b": "over 50", "along a": "over 50", "along c": "over 50"}, "electron_density_of_states_mass_mₑ": 40, "effective_density_of_conduction_states_at_300_K_per_cm3": 6.4e+21, "conduction_bottom_at": "Γ", "distance_to_the_next_conduction_band_of_its_spin_eV": 0.0, "hole_mass_mₑ": 5.0, "hole_masses_by_direction_mₑ": {"along a": 3.0, "along c": 6.3, "along b": 8.8}, "hole_density_of_states_mass_mₑ": 5.7, "effective_density_of_valence_states_at_300_K_per_cm3": 3.4e+20, "valence_top_at": "zone-boundary point k = (0.5, 0, 0)", "distance_to_the_next_valence_band_of_its_spin_eV": 0.01}, "ground_state": {"method": "r²SCAN", "program": "dft", "energy_above_hull_meV_per_atom": 0, "magnetic_order": "antiferromagnetic", "kind_of_order_is_decided_in_this_method": false}, "notes_on_the_results": {"notes": ["The conduction band comes within 0.02 eV of its bottom at the zone-boundary point k = (0.5, 0, 0) too.", "Electrons, whose edge lies at Γ: 86 mₑ along b, 370 along a and 480 along c, with a harmonic mean of 180. Their band comes within 0.02 eV of that edge at the zone-boundary point k = (0.5, 0, 0), where the gap counts as direct. Their density-of-states mass, with all bands and valleys, is 40.2 mₑ. At the edge's own wavevector, the next band of its spin lies 0.02 eV higher. Among the states within 0.1 eV of the edge, that vertical distance falls to zero.", "HSE06 puts the conduction bottom near k = (0.33, 0.33, 0.33), so the electrons' masses may differ from these.", "The conduction bottom is probably gadolinium's empty 4f level, as it chiefly was in 161 of the 162 similar crystals with such heavy electrons whose edges we analysed. The electrons' masses then depend strongly on where that level falls, and in one repeat a second code's was nearly three times as heavy.", "A check of the slopes at some points suggests that the interpolation makes the electrons about 9% too heavy.", "The remaining notes are on the crystal's structure and ground state.", "The magnetic order is undecided, since the lowest states are too close to rank with confidence."]}, "run_times": {"this_property": ["r²SCAN single point with band energies, 8 runs (24 atoms, 96 k-points, spin-polarised): from 33 s (bands at 1 k-point) to 98 s (bands at 249 k-points) on 16 vCPUs (AMD EPYC), summing to 8.7 min.", "BoltzTraP2, band interpolation and Boltzmann transport (24 atoms, 46 bands, 304 irreducible k-points): 10 s on 4 vCPUs (Intel Xeon).", "Together these used 2.3 vCPU-hours."]}}